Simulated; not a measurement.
{"step": "SiHF* → SiH* + F*", "face": "Mo(110)", "about": "Part of a network of reactions for the thermal atomic layer deposition of Mo on itself. The slab was cut from the crystal at rev-vdW-DF2's lattice (a = 3.149 Å), and is 6.7 Å thick, with its lowest 50% of atoms held. In rev-vdW-DF2's tests of this slab with Cl, CO and an adatom, a finer k-mesh than the energies' moved an energy of adsorption by up to 0.03 eV (1.5%), a wider cell (where the site was the same) by 0.02 eV (0.8%), and more held layers by 0.02 eV (0.9%), where the percentages are of those energies' mean size. ", "method": "Plane-wave PAW DFT in our DFT code. rev-vdW-DF2 made the structures and vibrations, from starts that learned potentials proposed, and r²SCAN+rVV10, optB88-vdW and RPBE are single points on those structures. optB88-vdW is close kin to rev-vdW-DF2, so their agreement shows little, and RPBE has no dispersion, so it binds large fragments too weakly. A star marks what is adsorbed. Each fragment is alone in its cell on a clean face, where a film that grows is crowded and rough. Energies are electronic, with no zero-point energy unless they say so. The slab is Mo64, with its lowest 32 atoms held, in a cell of 1.12 nm² by 22.5 Å, with a dipole correction. Its k-mesh is 2×2 shifted for structures and 3×3 for energies, which are extrapolated from a Gaussian smearing of 0.2 eV. Each energy had a search for lower electronic states. rev-vdW-DF2's also tested for a magnet, and the other methods have spin only where it found one. Wavenumbers are with the slab held still, so by the reduced mass the stretch of a bond to one of its atoms is too low, by up to about half where that atom is much the lighter. Reactants and products are each at their lowest found, and apart, from runs that aren't among those timed here. Atoms count as bonded within 1.22 times the sum of their covalent radii plus 0.1 Å, and hollows of different stacking aren't told apart.", "search": "The learned potential PET-MAD began 18 scans and 40 guesses with the bonds half made, and refined the lowest, which it also tried at 24 other places. DFT tried 2 of the lowest paths, and a lower one may exist. Moves between sites and conformers are taken to be faster than the step. One calculator jumped between all these structures, which is the likely cause of any warning on its trajectory's energy.", "known_errors": ["Against 15 barriers of small molecules on Ru, Rh, Ir and NiAl, derived from measurements (three are those of functionals that match molecular beams, one of them RPBE), the mean absolute error was 0.41 eV (46% of the mean size) in rev-vdW-DF2, 0.50 (55%) in r²SCAN+rVV10, 0.35 (39%) in optB88-vdW and 0.16 (18%) in RPBE. On average rev-vdW-DF2 put the 7 from the gas 0.56 eV (77%) too low, the 5 splittings on the surface 0.29 eV (31%) too low and the 3 recombinations 0.28 eV (22%) too high. In rev-vdW-DF2, 29 differences between them of over 0.2 eV (0.87 on average) were 58% off, and 86% had the right sign. So rev-vdW-DF2 missed our pass mark (0.2 eV and 25%, with differences under 50% off and 85% right in sign). RPBE met it. Trends between faces are barely tested. No measured case had a halogen, a precursor or a large ligand, or was on Mo or a silicide.", "A random 162 steps were searched again on PET-MAD alone, about three times as hard and from another seed. In rev-vdW-DF2 its top was over 0.1 eV lower (about 14% of a typical barrier) in 24, and that much higher in 11. Only 10 of the lower ones were converged saddles that lead to the products, and those were at most 0.5 eV lower.", "As a test of the program alone, VASP made r²SCAN+rVV10 single points on the same structures for 1099 steps of smaller fragments without spin. Its barriers differed from our DFT code's by a mean 0.004 eV (0.6% of their mean size), and by at most 0.03."], "outcome": "The top is a saddle that was converged on DFT's forces, with a negative curvature along its mode. DFT relaxations from its two sides gave the structures before and after it. Those could stop at 0.05 eV/Å, so either may be a shelf and no true minimum.", "top_above_the_reactants_eV": {"rev-vdW-DF2": 0.92, "r²SCAN+rVV10": 1.02, "optB88-vdW": 0.87, "RPBE": 0.99, "range": "0.15 eV, 16% of their mean size (0.15 eV without RPBE)"}, "reaction_energy_eV": {"rev-vdW-DF2": 0.14, "r²SCAN+rVV10": 0.07, "optB88-vdW": 0.07, "RPBE": 0.28, "range": "0.21 eV, 150% of their mean size (0.07 eV without RPBE)", "signs": "agree"}, "rates": {"about": "By transition-state theory, at kT/h over the highest in free energy of the top and the two sides, with no tunnelling, diffusion or count of equivalent paths. Where two fragments meet, a constant is per site, and is to be multiplied by both coverages. The adsorbate's atoms vibrate harmonically on a rigid slab, with imaginary modes and those under 50 cm⁻¹ raised to that, which understates the entropy of what is loosely bound.", "°C": [200, 300, 400], "forward": {"rev-vdW-DF2_zero_point_change_to_the_top_eV": -0.01, "rev-vdW-DF2_prefactor_over_the_top_at_300_°C_per_s": "1.9e+12", "log10_rate_constant_per_s": {"rev-vdW-DF2": [2.6, 4.3, 5.5], "r²SCAN+rVV10": [1.5, 3.4, 4.8], "optB88-vdW": [3.1, 4.7, 5.9], "RPBE": [1.8, 3.7, 5.0], "range": [1.6, 1.3, 1.1], "range_without_RPBE": [1.6, 1.3, 1.1]}}, "backward": {"rev-vdW-DF2_zero_point_change_to_the_top_eV": 0.0, "rev-vdW-DF2_prefactor_over_the_top_at_300_°C_per_s": "5.4e+12", "log10_rate_constant_per_s": {"rev-vdW-DF2": [4.4, 5.9, 6.9], "r²SCAN+rVV10": [2.6, 4.4, 5.7], "optB88-vdW": [4.3, 5.8, 6.8], "RPBE": [5.2, 6.5, 7.5], "range": [2.6, 2.1, 1.8], "range_without_RPBE": [1.8, 1.5, 1.2]}}}, "in_rev-vdW-DF2": {"apart": {"SiHF*": "Si to 4 Mo; H to 1 Mo", "F*": "F to 3 Mo", "SiH*": "Si to 4 Mo"}, "along_the_path": {"before": {"eV_against_the_top_on_the_structures_mesh": -0.16, "parting_F1–Si2_Å": 1.73, "bonded": "F to 1 Mo; Si to 4 Mo"}, "top": {"eV_against_the_top_on_the_structures_mesh": 0.0, "parting_F1–Si2_Å": 2.17, "bonded": "F to 1 Mo; Si to 4 Mo"}, "after": {"eV_against_the_top_on_the_structures_mesh": -0.82, "parting_F1–Si2_Å": 3.83, "bonded": "F to 3 Mo; Si to 4 Mo"}}, "at_the_top": {"bonds_to_the_slab_Å": {"F1–Mo(s)": [2.06], "Si2–Mo(s)": [2.48, 2.48, 2.72, 2.94]}, "own_bonds_Å": {"F1–Si2": 2.17, "Si2–H3": 1.5}, "bader_charge_e": -0.66, "bader_charges_e": {"F1": -0.73, "Si2": 0.67, "H3": -0.6}, "work_function_eV": {"clean": 4.84, "with_it": 5.01}, "d_band_centre_of_the_bonded_atoms_when_clean_eV": -0.21, "largest_move_of_a_slab_atom_Å": 0.17, "wavenumbers_cm-1": "201i 116 127 204 335 397 400 641 2116", "structure_Å": "F1 0.00 0.00 2.23; Si2 -1.74 1.23 1.86; H3 -1.87 1.32 3.35; Mo(s) -0.01 0.00 0.17; Mo(s) -0.91 2.64 0.00; Mo(s) -3.65 2.58 0.06; Mo(s) -2.80 -0.03 0.00"}}, "run_times": ["a search for a fragment's poses with the learned potential PET-MAD (67 atoms): 96 s on 16 vCPUs (AMD EPYC).", "a search for a step's saddles with the learned potential PET-MAD (67 atoms): 887 s on 16 vCPUs (AMD EPYC).", "rev-vdW-DF2 search for a saddle and its ends in our DFT code, with the learned potential PET-MAD choosing the steps (67 atoms): 473 s on 16 vCPUs (AMD EPYC).", "rev-vdW-DF2 relaxation of a slab in our DFT code (64 atoms): 29 s on 16 vCPUs (AMD EPYC).", "rev-vdW-DF2 single point on a slab in our DFT code, with a search for lower electronic states, 3 runs (64 to 67 atoms): 19 to 242 s each on 16 vCPUs (AMD EPYC).", "r²SCAN+rVV10 single point on a slab in our DFT code, with a search for lower electronic states, 2 runs (64 to 67 atoms): 119 to 123 s each on 16 vCPUs (AMD EPYC).", "optB88-vdW single point on a slab in our DFT code, with a search for lower electronic states, 2 runs (64 to 67 atoms): 36 to 37 s each on 16 vCPUs (AMD EPYC).", "RPBE single point on a slab in our DFT code, with a search for lower electronic states, 2 runs (64 to 67 atoms): 31 to 32 s each on 16 vCPUs (AMD EPYC).", "rev-vdW-DF2 force constants of an adsorbate by finite differences in our DFT code (67 atoms): 181 s on 16 vCPUs (AMD EPYC)."]}